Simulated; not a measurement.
{"material": "amorphous Si₁₃Se₈₇", "family": "selector and phase-change alloys", "design": {"base": "Se", "second": "Si", "second_percent": 13, "third": null, "third_percent": 0, "fourth": null, "fourth_percent": 0}, "nominal_atomic_percent": {"Se": 87.0, "Si": 13.0}, "method": "One cell of this glass, which learned potentials quenched from the melt and DFT then relaxed. One cell's values scatter about the glass's. The melts were cooled under a load, which was chosen to bring six trial glasses near their measured densities. So fast a quench leaves more disorder than a real glass has, and the composition may really crystallise or unmix. VASP then calculated the cells in r²SCAN+rVV10 at one k-point, without spin. A cell counts as relaxed if no force is over 0.15 eV/Å. A learned potential proposes how the ions follow a strain or a field, and directions in which it slides are pinned. That can leave one cell's modulus a fifth too high. The moduli are Voigt's averages, an upper bound. Neighbours are counted within 0.4 Å of the sum of their covalent radii but not across four-membered rings, and their means are over the atoms. The mean bond length averages each kind of bond's median. The formation energy is from the elements' crystals and molecules, whose runs had their own cutoff and k-meshes, with no correction. The electrons' responses are plain r²SCAN's. The spectrum is of independent electrons on a finer mesh, with the empty bands raised by HSE06's shift. Tauc's line is fitted where α is 100,000 to 400,000 per cm. The index is at 1550 nm, from that spectrum alone. The index leaves out the defects' absorption, below the Tauc gap or under 0.25 eV in r²SCAN. A nearly gapless cell's index can be a fifth from the others'.", "check_against_measurements": {"summary": "Against measurements on chalcogenide films and glasses, this method's mean error, and its root-mean-square error in a change, were: density 3% low and 4% (32 cases, and 1 with no value); Young's modulus 14% low and 20% (32 cases); index 7% high and 11% (18 cases); dielectric constant κ 4% high and 24% (8 cases, and 2 with no value); Tauc gap 22% low and 29% (27 cases). Over amorphous materials of all sorts, they were 1% high and 2% for 50 bond lengths, and 1% high and 13% for 53 coordination numbers. Between like materials the Tauc gap did no better than predicting no change. There were too few cases to judge dielectric constant κ. No formation energy or thermal conductivity was compared.", "properties": {"density": {"bar": "met", "least_change_taken_as_resolved": "10%"}, "Young's modulus": {"bar": "missed, with an error in a change of 20%, against a bar of 13% and 44% for predicting no change", "least_change_taken_as_resolved": "22%"}, "refractive index": {"bar": "missed, with an error in a change of 11%, against a bar of 3.5% and 22% for predicting no change", "least_change_taken_as_resolved": "13%"}, "mean bond length": {"bar": "missed, with an error in a change of 2.7% among films, against a bar of 2% and 22% for predicting no change", "least_change_taken_as_resolved": "4%"}, "mean coordination number": {"bar": "missed, with an error in a change of 13% (15% among films), against a bar of 10% and 69% for predicting no change", "least_change_taken_as_resolved": "17%"}}, "failed": {"Tauc gap, between like materials": "an error in a change of 29%, against a bar of 9% and 24% for predicting no change"}}, "atoms_in_the_cell": {"Se": 87, "Si": 13}, "density_g_per_cm3": 3.924, "youngs_modulus_gpa": 13.606, "mean_coordination": 2.26, "mean_bond_length_angstrom": 2.324, "formation_energy_ev_per_atom": -0.112, "bulk_modulus_gpa": 10.385, "shear_modulus_gpa": 5.308, "failures": [], "structure_from_the_learned_potential": {"cubic_cell_side_angstrom": 14.611, "positions_angstrom": {"Se": [[0.134, 3.63, 1.769], [10.921, 3.533, 2.063], [12.971, 6.013, 6.729], [4.468, 2.263, 4.834], [12.912, 3.284, 3.235], [2.756, 6.383, 11.331], [10.493, 13.041, 7.445], [7.776, 3.535, 4.482], [13.478, 0.016, 6.469], [10.974, 5.294, 9.51], [9.494, 11.945, 0.41], [4.15, 0.305, 13.662], [5.136, 6.969, 14.309], [1.05, 8.707, 3.762], [12.736, 10.823, 5.551], [6.341, 3.425, 8.062], [6.802, 2.816, 1.02], [0.046, 14.519, 2.841], [4.492, 3.168, 0.86], [3.991, 12.912, 0.235], [12.522, 10.442, 1.76], [6.627, 13.741, 2.829], [7.472, 14.085, 13.112], [12.119, 12.201, 8.96], [7.93, 6.816, 7.63], [0.934, 2.622, 5.101], [3.105, 6.453, 0.738], [10.804, 2.846, 6.521], [0.993, 9.352, 14.485], [6.495, 10.343, 13.134], [1.767, 12.541, 10.006], [4.872, 10.999, 6.372], [3.274, 8.017, 4.595], [9.359, 4.643, 5.779], [8.756, 1.071, 9.929], [7.253, 8.579, 9.177], [4.279, 13.503, 2.485], [1.447, 9.442, 12.166], [9.696, 0.472, 3.711], [13.654, 7.878, 10.03], [8.059, 4.529, 14.606], [2.665, 1.694, 8.316], [4.611, 9.792, 4.199], [6.689, 5.747, 11.287], [3.062, 10.276, 7.588], [12.199, 10.194, 12.873], [3.654, 4.231, 10.826], [9.355, 11.408, 11.266], [2.554, 13.864, 5.596], [3.589, 8.018, 8.067], [0.24, 4.341, 9.822], [10.957, 2.713, 12.887], [11.534, 13.866, 12.675], [9.719, 8.22, 0.326], [5.694, 10.364, 0.728], [3.86, 4.912, 2.329], [11.049, 13.124, 3.684], [14.484, 6.759, 3.65], [14.458, 9.291, 8.305], [9.294, 9.236, 5.026], [12.817, 14.075, 14.611], [7.168, 0.345, 6.576], [7.482, 12.055, 9.96], [8.123, 4.209, 12.25], [5.342, 0.251, 9.971], [1.966, 1.21, 13.772], [12.005, 1.177, 11.441], [4.34, 7.787, 10.286], [10.76, 8.815, 8.06], [8.314, 10.187, 3.207], [13.626, 2.719, 8.592], [2.811, 11.331, 11.711], [6.295, 8.155, 1.336], [1.091, 12.357, 2.72], [1.316, 11.935, 5.02], [0.134, 12.74, 14.23], [14.567, 5.915, 1.381], [8.175, 7.648, 11.059], [0.21, 14.064, 10.867], [12.823, 4.107, 13.256], [7.4, 7.75, 5.636], [12.199, 6.3, 12.892], [10.188, 1.358, 1.581], [1.397, 1.366, 11.531], [2.845, 4.972, 7.058], [7.258, 12.091, 4.343], [11.726, 6.974, 0.526]], "Si": [[7.321, 14.159, 10.843], [12.091, 4.201, 7.809], [6.891, 1.289, 8.641], [0.627, 0.364, 5.016], [12.102, 7.036, 8.576], [2.837, 2.823, 6.333], [13.763, 10.707, 14.477], [6.432, 2.437, 6.012], [2.324, 3.858, 9.006], [10.907, 10.153, 0.156], [12.024, 13.011, 5.729], [12.48, 10.293, 7.762], [8.173, 11.889, 13.175]]}}, "structure_relaxed_by_dft": {"cubic_cell_side_angstrom": 14.521, "positions_angstrom": {"Se": [[0.047, 3.822, 1.625], [10.712, 3.587, 2.062], [12.908, 5.94, 6.659], [4.367, 2.433, 4.771], [12.773, 3.424, 3.134], [2.68, 6.424, 11.259], [10.413, 12.953, 7.263], [7.731, 3.54, 4.421], [13.386, 0.055, 6.316], [10.882, 5.285, 9.435], [9.359, 11.691, 0.357], [4.072, 0.253, 13.634], [4.973, 6.943, 14.042], [1.169, 8.691, 4.046], [12.699, 10.713, 5.465], [6.288, 3.509, 8.008], [6.471, 2.768, 1.202], [0.325, 14.418, 2.759], [4.169, 3.191, 0.953], [3.919, 12.803, 0.35], [12.33, 10.196, 1.672], [6.68, 13.609, 2.799], [7.456, 14.042, 13.065], [12.037, 12.204, 8.824], [7.827, 6.788, 7.692], [0.88, 2.67, 4.967], [3.017, 6.576, 0.769], [10.723, 2.845, 6.409], [0.975, 9.242, 14.247], [6.217, 10.456, 12.9], [1.905, 12.52, 9.908], [5.018, 10.965, 6.303], [3.449, 7.984, 4.615], [9.277, 4.665, 5.752], [8.656, 1.096, 9.825], [7.273, 8.578, 9.283], [4.338, 13.447, 2.572], [1.393, 9.448, 11.939], [9.662, 0.385, 3.604], [13.64, 7.784, 9.925], [7.711, 4.634, 0.58], [2.593, 1.73, 8.237], [4.676, 9.825, 4.117], [6.993, 5.815, 11.462], [3.255, 10.208, 7.559], [12.1, 10.046, 12.685], [3.584, 4.256, 10.795], [9.312, 11.447, 11.115], [2.607, 13.832, 5.647], [3.84, 7.957, 8.062], [0.141, 4.217, 9.883], [10.808, 2.71, 12.022], [11.374, 13.731, 12.735], [9.642, 7.897, 0.102], [5.707, 10.261, 0.665], [3.737, 5.017, 2.373], [11.066, 12.996, 3.504], [14.488, 6.766, 3.786], [14.422, 9.247, 8.239], [9.265, 9.066, 5.012], [12.742, 14.008, 0.069], [6.932, 0.374, 6.526], [7.356, 12.028, 9.888], [8.219, 4.365, 12.771], [5.224, 0.361, 9.987], [1.863, 1.122, 13.76], [11.948, 0.861, 11.162], [4.407, 7.745, 10.334], [10.705, 8.79, 8.039], [8.442, 9.954, 3.085], [13.503, 2.636, 8.567], [2.85, 11.308, 11.657], [6.39, 8.024, 1.022], [0.977, 12.107, 2.88], [1.266, 11.935, 5.21], [0.102, 12.594, 14.194], [14.498, 6.147, 1.442], [8.452, 7.747, 11.075], [0.233, 13.925, 10.748], [12.625, 3.589, 13.322], [7.342, 7.655, 5.644], [12.647, 5.886, 12.992], [10.076, 1.393, 1.52], [1.309, 1.34, 11.521], [2.655, 5.038, 7.06], [7.372, 11.875, 4.209], [11.787, 6.793, 0.481]], "Si": [[7.216, 14.13, 10.806], [11.999, 4.156, 7.76], [6.756, 1.352, 8.589], [0.688, 0.392, 4.958], [12.047, 6.993, 8.494], [2.724, 2.904, 6.281], [13.609, 10.568, 14.333], [6.332, 2.514, 5.963], [2.237, 3.871, 9.002], [10.755, 9.881, 0.016], [11.985, 12.911, 5.583], [12.431, 10.247, 7.699], [8.07, 11.808, 13.01]]}}, "run_times": ["melt and quench on a learned NEP in LAMMPS, and an anneal on PET-MAD-S 1.6, 6 runs (100 atoms): 997 to 1,093 s each on 4 vCPUs (AMD EPYC).", "r²SCAN+rVV10 relaxation in VASP, 6 runs (100 atoms): 405 to 2,034 s each on 16 vCPUs (AMD EPYC, Intel Xeon).", "r²SCAN response to a field in VASP, 4 runs (100 atoms): 1,431 to 2,639 s each on 16 vCPUs (AMD EPYC, Intel Xeon).", "r²SCAN+rVV10 force constants in VASP, 4 runs (100 atoms): 411 to 776 s each on 16 vCPUs (AMD EPYC, Intel Xeon).", "r²SCAN+rVV10 elastic constants in VASP, 6 runs (100 atoms): 743 to 1,345 s each on 16 vCPUs (AMD EPYC, Intel Xeon).", "HSE06 levels in VASP, 4 runs (100 atoms): 155 to 284 s each on 16 vCPUs (AMD EPYC, Intel Xeon).", "r²SCAN optical spectrum in VASP, 4 runs (100 atoms): 362 to 965 s each on 16 vCPUs (AMD EPYC, Intel Xeon)."]}